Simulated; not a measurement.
{"formula": "CsAuCl2", "space_group": "P6_3/mmc", "property": "Mössbauer parameters", "of": {"nucleus": "197Au"}, "method": {"name": "r²SCAN+rVV10", "program": "dft", "known_error": "Those of linear gold(I) were 11 to 38% too small, and those of square-planar gold(III) up to 1.9 mm/s off, most of all where the measured one is near zero."}, "notes": ["Spin–orbit coupling is left out, which can move the gradients at and beside Au. In our tests it moved some heavy elements' by next to nothing, and Bi's in Bi₂Se₃ by over half.", "The remaining notes are on the crystal's structure and ground state.", "In our tests on compounds of Rh, Ir, Pd, Pt or Au with oxygen or a halogen, the gap in r²SCAN+rVV10 was typically 30 to 50% narrower than HSE06's, which may itself be too wide.", "With spin–orbit coupling a gap in r²SCAN+rVV10 is usually too narrow, so it needn't be nearer the real one than the gap without."], "structure": {"cell": {"a": 5.605, "c": 13.879}, "sites": [["Cs", "2a", 0, 0, 0], ["Au", "2c", "1/3", "2/3", 0.25], ["Cl", "4f", "1/3", "2/3", 0.0868]], "relaxed_in": "r²SCAN+rVV10", "starting_structure": "a calculated one, made by putting other elements into a structure from the Materials Project or the Crystallography Open Database and relaxing it with the learned potential PET-OMat"}, "values": {"sites": {"Au": {"isomer_shift_mm_per_s": null, "quadrupole_splitting_mm_per_s": -4.36, "Vzz_1e21_V_per_m2": -41.1, "asymmetry": 0, "Vzz_axis": "along c (towards a neighbouring Cl)"}}}, "ground_state": {"method": "r²SCAN+rVV10", "program": "dft", "energy_above_hull_meV_per_atom": 167, "magnetic_order": "none"}, "notes_on_the_results": {"notes": ["The parameters are for atoms at rest. Velocities are for the γ ray of 77.3 keV. The splitting has the sign of eQVzz, for the ground level's tabulated quadrupole moment Q of +547 mb (Stone, IAEA, INDC(NDS)-0833, 2021).", "At Au the isomer shift comes out as +0.95 mm/s.", "By Löwdin's projections in the DFT code, Au's d orbitals hold 9.69 electrons, and dxy + dx²−y² − (dxz + dyz)/2 − dz² is +0.29, with z along the axis of Vzz. These counts move charge from anions to cations, so they compare only between sites with like neighbours, and to about 0.03 electron. A positive imbalance makes Vzz more positive, but uneven p orbitals, which aren't counted, often outweigh it.", "The isomer shift is against a source in Pt, from the density at the nucleus by a straight line that is fitted to the measured shifts of 12 sites. It misses those by nearly a fifth of their range, so the shift isn't given as a value."]}, "run_times": {"this_property": ["r²SCAN+rVV10 single point with electric field gradients (8 atoms, 147 k-points): 5 s on 4 vCPUs (AMD EPYC).", "r²SCAN+rVV10 single point (8 atoms, 147 k-points): 24 s on 4 vCPUs (Intel Xeon).", "Together these used 1.9 vCPU-minutes."]}}